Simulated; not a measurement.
{"formula": "BaCa2La", "space_group": "R3m", "property": "plasma frequency and Fermi velocity", "method": {"name": "r²SCAN", "program": "The DFT code and BoltzTraP2 26.3.1", "known_error": "In our tests on 28 metals, its plasma frequencies missed the measured ones by 13% in the median and were mostly too high, most of all in the magnets Fe and FeSn, at 1.7 and 2.6 times the measured."}, "notes": ["BoltzTraP2 interpolated the bands from 338 irreducible k-points. The sums over the Fermi surface are at 300 K, without spin–orbit coupling. The plasma frequency is Drude's, unscreened. All electrons are taken to have one mean free path λ, which isn't calculated. Correlations that make electrons heavier are left out.", "These are the figures of the magnetic order that is given, and can change much with that order.", "The remaining notes are on the crystal's structure and ground state.", "r²SCAN can give a metal moments that are too large, or that the real one lacks, and can choose the wrong order."], "values": {"plasma_frequency_eV": 1.22, "rms_fermi_velocity_1e5_m_per_s": 2.5, "resistivity_times_mean_free_path_1e-16_ohm_m2": 86.4, "lowest_plasma_frequency_eV": 0.62, "highest_plasma_frequency_eV": 1.43, "resistivity_times_mean_free_path_along_best_axis_1e-16_ohm_m2": 63.7, "resistivity_times_mean_free_path_along_worst_axis_1e-16_ohm_m2": 300, "spin_polarisation_of_current_percent": -35}, "structure": {"cell": {"a": 4.013, "c": 39.864}, "sites": [["Ba", "3a", 0, 0, 0], ["Ca", "3a", 0, 0, 0.246], ["Ca", "3a", 0, 0, 0.4222], ["La", "3a", 0, 0, 0.8334]], "relaxed_in": "r²SCAN", "starting_structure": "a calculated one from the Alexandria database"}, "ground_state": {"method": "r²SCAN", "program": "dft", "energy_above_hull_meV_per_atom": 58, "magnetic_order": "ferromagnetic"}, "notes_on_the_results": {"notes": ["The plasma frequency is 1.43 eV in the ab plane and 0.62 along c, with a root mean square of 1.22.", "The resistivity times λ is 63.7 × 10⁻¹⁶ Ω m² in the ab plane and 300 along c, with a harmonic mean of 86.4.", "The mean plasma frequency is 0.69 eV for the majority spin and 1.00 eV for the minority spin, which add in squares. In these sums the two spins have 0.21 and 0.21 states per eV and atom, with root-mean-square velocities of 2.03 and 2.89 × 10⁵ m/s. With one relaxation time, the current's spin polarisation is 35%, in favour of the minority spin."]}, "run_times": {"this_property": ["r²SCAN single point with band energies, 5 runs (4 atoms, 1,352 k-points, spin-polarised): from 66 s (bands at 49 k-points) to 5.5 min (bands at 338 k-points) on 16 vCPUs (Intel Xeon), summing to 11 min.", "BoltzTraP2, band interpolation and Boltzmann transport, 3 runs (4 atoms, 9 bands): from 3 s (49 irreducible k-points) to 5 s (338 irreducible k-points) on 4 vCPUs (AMD EPYC), summing to 11 s.", "Together these used 3.0 vCPU-hours."]}}